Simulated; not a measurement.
{"formula": "HgCdTeSe", "space_group": "R3m", "property": "relaxed structure and formation energy", "method": {"name": "r²SCAN+rVV10", "program": "dft", "known_error": "On compounds with a large volume per atom in our tests, it missed measured formation enthalpies by 0.06 eV per atom and volumes by 1.7% on average. Its competing phases and elements may have used one too. Put on one zero, their energies agreed within 0.13 meV per atom in nine of ten, but about one magnetic run in fifty ended in another state."}, "notes": ["A learned potential took the relaxation's first steps, and DFT finished it. No distortion of lower symmetry was looked for, except any that an order of spins or orbitals brings, so the crystal may be unstable against one.", "The values with spin–orbit coupling rest on a further run, with no atom moved. All the others leave it out.", "The hull is built from a list of measured and predicted phases of these elements, in the same method. Most of those were relaxed by a learned potential and then loosely by DFT, which in a few left the potential's cell as it was.", "Our list of phases has no other structure of this formula, so none was compared."], "caution": "Some of these results are doubtful; see the notes after them.", "values": {"formation_energy_eV_per_atom": -0.403, "energy_above_hull_meV_per_atom": 41, "cohesive_energy_eV_per_atom": 2.22, "band_gap_eV": 0.0, "states_at_fermi_level_per_eV_per_atom": 0.003, "unenhanced_sommerfeld_coefficient_mJ_per_K2_per_mol_of_atoms": 0.006, "density_g_per_cm3": 6.83, "volume_Å3_per_atom": 31.57, "magnetic_order": "none", "formation_energy_with_spin_orbit_eV_per_atom": -0.411, "band_gap_with_spin_orbit_eV": 0.0, "states_at_fermi_level_with_spin_orbit_per_eV_per_atom": 0.0, "dimensions_of_bonding": 3, "is_polar": true, "nearest_neighbours_Å": {"Hg–Se": 2.67, "Cd–Se": 2.69, "Hg–Te": 2.79}, "neighbours": {"Hg": "1 Se at 2.67 Å and 3 Te at 2.79 Å [HgSeTe₃ tetrahedron]", "Cd": "3 Se at 2.69 Å and 1 Te at 2.83 Å [CdSe₃Te tetrahedron, angles 106 to 113°]", "Te": "3 Hg at 2.79 Å and 1 Cd at 2.83 Å", "Se": "1 Hg at 2.67 Å and 3 Cd at 2.69 Å"}, "lowest_mixture_of_other_formulas": [{"formula": "CdSe", "space_group": "P6_3mc", "share_of_atoms": 0.5, "formation_energy_eV_per_atom": -0.726, "structure_is_from": "the Materials Project"}, {"formula": "HgTe", "space_group": "F-43m", "share_of_atoms": 0.5, "formation_energy_eV_per_atom": -0.161, "structure_is_from": "the Materials Project"}], "energy_above_that_mixture_meV_per_atom": 41}, "structure": {"cell": {"a": 4.474, "c": 21.856}, "sites": [["Hg", "3a", 0, 0, 0], ["Cd", "3a", 0, 0, 0.4892], ["Te", "3a", 0, 0, 0.6189], ["Se", "3a", 0, 0, 0.122]], "relaxed_in": "r²SCAN+rVV10", "before_relaxation": {"source": "a calculated one from the Alexandria database", "space_group": "R3m", "cell": {"a": 4.547, "c": 22.262}, "sites": [["Hg", "3a", 0, 0, 0], ["Cd", "3a", 0, 0, 0.49], ["Te", "3a", 0, 0, 0.6191], ["Se", "3a", 0, 0, 0.1219]]}}, "notes_on_the_results": {"notes": ["The states at the Fermi level are averaged over about 0.1 eV. The mesh of k-points doesn't resolve so few, so they and the Sommerfeld coefficient are only rough.", "Through its 3 Te and 1 Se, Hg shares corners with 6 Hg (Hg–Te–Hg 107°) and 6 Cd. Through its 1 Te and 3 Se, Cd shares corners with 6 Hg and 6 Cd (Cd–Se–Cd 113°).", "The formation energy is relative to solid Hg, hcp Cd, trigonal Te and trigonal Se.", "No lower state came from starting with parallel spins.", "Any gap is under 0.05 eV, as the valence and conduction bands touch or nearly do. They are at most 0.01 eV apart.", "With spin–orbit coupling it has no gap, as the valence and conduction bands touch. Without it there is none, as they touch.", "Its bands, in r²SCAN+rVV10, touch or overlap only slightly, and that functional can close a real gap."]}, "run_times": {"relaxation_and_ground_state": ["The learned potential PET-MAD, first guess at the structure, which DFT may not use (4 atoms): 12 s on 4 vCPUs (Intel Xeon).", "r²SCAN+rVV10 single point, 4 runs (4 atoms): from 7 s (64 k-points, spin-polarised) to 11 s (256 k-points, spin-polarised, light settings) on 4 vCPUs (AMD EPYC), summing to 36 s.", "r²SCAN+rVV10 relaxation (4 atoms, 256 k-points, 5 steps): 17 s on 4 vCPUs (AMD EPYC).", "r²SCAN+rVV10 relaxation (4 atoms, 1,728 k-points, 4 steps): 13 s on 16 vCPUs (AMD EPYC).", "r²SCAN+rVV10 single point with band energies, 2 runs (4 atoms, 392 k-points): 10 s (bands at 3 k-points) and 25 s (bands at 180 k-points) on 4 vCPUs (AMD EPYC).", "r²SCAN+rVV10 single point with band energies (4 atoms, 392 k-points, bands at 663 k-points): 12 s on 16 vCPUs (AMD EPYC).", "r²SCAN+rVV10 single point with density of states (4 atoms, 1,323 k-points): 12 s on 16 vCPUs (AMD EPYC).", "r²SCAN+rVV10+SOC single point with density of states (4 atoms, 1,323 k-points): 43 s on 16 vCPUs (AMD EPYC).", "r²SCAN+rVV10+SOC single point with band energies, 2 runs (4 atoms, 1,323 k-points): 23 s (bands at 6 k-points) and 26 s (with a search for the band edges over many further k-points) on 16 vCPUs (AMD EPYC).", "Together these used 41 vCPU-minutes."]}}